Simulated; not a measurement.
{"formula": "NaMnP", "space_group": "P4/nmm", "property": "altermagnetism and spin splitting", "method": {"name": "r²SCAN", "program": "dft", "known_error": "Its classing of a given order agreed with a second analysis for all 137 antiferromagnets in our tests, so it is as sure as the calculated order and structure."}, "notes": ["In the calculated order, spins are opposed in all of the Mn–Mn pairs at 2.87 Å and in none at 4.06 Å. The real crystal's pattern can be another.", "The remaining notes are on the crystal's structure and ground state.", "r²SCAN can choose the wrong magnetic order, or give one to a crystal that really has none."], "caution": "The crystal's structure or ground state is in some doubt; see the notes after the results.", "values": {"is_altermagnet": false, "largest_spin_moment_within_a_sphere_μB": 3.76}, "measured": ["Measured: ordered moment 3.63 μB (for Mn, at 15 K, by neutron diffraction).", "Measured: ordered moment 3.65 μB (PbFCl type, for Mn, extrapolated to 0 K)."], "structure": {"origin_choice": 2, "cell": {"a": 4.056, "c": 6.827}, "sites": [["Na", "2c", 0.25, 0.25, 0.3593], ["Mn", "2a", 0.75, 0.25, 0], ["P", "2c", 0.25, 0.25, 0.7962]], "relaxed_in": "r²SCAN", "starting_structure": "a calculated one from the Materials Project"}, "ground_state": {"method": "r²SCAN", "program": "dft", "energy_above_hull_meV_per_atom": 0, "magnetic_order": "antiferromagnetic"}, "notes_on_the_results": {"notes": ["It isn't an altermagnet, since an inversion takes one spin's atoms to the other's, which makes the two spins' bands the same at every k-point. None of the orders that were searched is one.", "The remaining notes are on the crystal's structure and ground state.", "Without a U, the gap in r²SCAN of a compound with moments on an open d shell can be several times too narrow."]}}